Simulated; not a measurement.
{"material": "amorphous Al₃₉Zn₃₅In₂₆ oxide", "nominal_atomic_percent": {"Al": 16.77, "In": 11.18, "O": 56.99, "Zn": 15.05}, "how_its_cells_were_made": "The learned potential PET-MAD-S 1.6 cooled 6 melts of about 100 atoms (starting temperature 3100 to 3500 K) at 67 to 77 K/ps, with its pressure corrected to DFT's, to 45% of their starting temperature, and then to 300 K in a few ps. VASP, in r²SCAN+rVV10 without spin, then relaxed each glass's atoms and volume at 0 K. Springs kept the hot anions from pairing. So fast a quench leaves more disorder than a real glass has, and the composition may really crystallise or unmix.", "cell": "Number 4 of 6. One cell's values scatter about the glass's.", "atoms_in_the_cell": {"Al": 16, "In": 12, "O": 57, "Zn": 15}, "structure": {"method": "A learned potential's quench, last relaxed in r²SCAN+rVV10 by our DFT code.", "cubic_cell_side_angstrom": 10.528, "positions_angstrom": {"Al": [[4.7, 0.37, 8.73], [4.06, 0.19, 0.9], [7.54, 6.81, 2.43], [0.41, 3.64, 9.76], [7.2, 6.04, 6.87], [7.55, 1.93, 4.35], [1.54, 7.14, 7.76], [2.04, 4.26, 4.23], [10.34, 5.54, 6.02], [2.2, 7.2, 4.89], [0.87, 0.96, 0.83], [3.45, 5.84, 9.24], [5.41, 10.34, 3.67], [3.86, 4.81, 1.76], [4.82, 7.59, 3.57], [4.44, 1.78, 5.76]], "In": [[7.54, 0.71, 6.93], [4.88, 7.9, 0.72], [9.55, 3.73, 2.06], [10.25, 1.02, 4.96], [1.79, 9.32, 2.59], [7.67, 8.63, 4.74], [4.88, 8.54, 7.01], [6.4, 2.42, 1.51], [4.2, 5.1, 6.34], [6.36, 5.2, 10.12], [7.44, 9.67, 9.79], [2.0, 9.94, 6.39]], "O": [[4.69, 4.41, 8.78], [7.24, 2.33, 8.3], [7.68, 5.43, 8.5], [6.8, 6.79, 0.89], [3.1, 9.17, 0.83], [5.0, 0.99, 2.22], [0.19, 2.57, 0.67], [5.38, 9.82, 10.33], [1.14, 10.11, 4.45], [3.32, 3.18, 5.6], [0.47, 6.85, 4.97], [0.72, 7.55, 1.87], [8.62, 5.14, 5.94], [2.38, 0.84, 1.78], [8.65, 5.5, 2.87], [3.03, 5.69, 4.7], [2.69, 5.68, 7.65], [8.91, 10.01, 5.71], [7.88, 3.66, 0.6], [3.2, 3.69, 2.94], [6.47, 6.72, 3.89], [8.86, 10.49, 8.43], [10.37, 5.17, 10.43], [6.15, 10.01, 7.94], [4.44, 1.66, 7.5], [5.51, 6.69, 6.76], [3.09, 8.2, 3.8], [10.43, 10.24, 1.68], [0.74, 4.6, 3.0], [6.87, 3.22, 3.39], [6.23, 4.43, 6.2], [4.15, 1.37, 10.11], [2.1, 7.25, 9.47], [5.52, 8.98, 4.99], [9.23, 1.91, 3.27], [7.19, 0.26, 3.63], [0.74, 8.82, 7.71], [8.88, 8.13, 9.95], [8.66, 2.2, 5.78], [5.35, 8.94, 2.53], [2.87, 5.09, 0.29], [7.73, 0.84, 0.59], [2.7, 7.9, 6.42], [9.81, 2.88, 8.62], [4.87, 6.84, 9.52], [5.13, 3.93, 0.89], [4.32, 6.42, 2.26], [0.85, 4.13, 5.64], [1.16, 0.34, 9.78], [8.49, 8.28, 2.77], [7.96, 7.67, 6.62], [3.92, 0.6, 4.56], [6.17, 1.6, 5.51], [1.88, 3.28, 8.92], [0.02, 6.2, 7.63], [3.46, 9.77, 8.06], [1.0, 1.25, 6.68]], "Zn": [[8.62, 0.22, 2.26], [1.79, 3.11, 7.03], [7.2, 4.82, 4.4], [8.39, 2.25, 9.86], [9.3, 6.32, 9.21], [2.08, 9.21, 9.55], [9.39, 8.78, 7.35], [0.03, 0.96, 8.39], [5.71, 3.19, 7.71], [1.32, 6.28, 0.55], [3.37, 1.85, 3.12], [10.4, 6.36, 3.17], [9.71, 8.47, 1.09], [8.55, 3.57, 7.25], [3.56, 3.13, 9.8]]}}, "density": {"method": "The volume that VASP's r²SCAN+rVV10 gave after the learned potential's quench.", "known_error": "It was 4% from the measured density (root mean square) in 45 oxide glasses and dense films.", "g_per_cm3": 5.27}, "thermal_conductivity": {"method": "Calculated by the harmonic theory of Allen and Feldman, in r²SCAN+rVV10 without spin, by our plane-wave PAW DFT code. That relaxed the cell's atoms again at its volume, to 0.003 eV/Å, and found its force constants by perturbation theory, at 500 eV and Γ. They were interpolated to 4×4×4 wavevectors, with the long-ranged forces of the Born charges. A mode's diffusivity sums its couplings to the others by the heat flux, and we gave that sum's delta function a Gaussian's standard deviation of 1.2 meV, which is four spacings of the lower half of the modes. The modes have Bose–Einstein statistics, and the structure is frozen at every temperature. Anharmonicity, the long free paths of sound waves, any electrons' heat and a film's interfaces are left out.", "known_error": "It usually reads low, and it failed its check on films. For about 55 bulk oxide glasses at room temperature, it gave a median 0.8 of the measured value, and 0.65 to 1.1 for eight in ten. About a quarter of those were measured as diffusivities, which we multiplied by our own heat capacities. For 19 oxide and nitride films the median was 0.8 too, but that range was 0.5 to 1.6, and it predicted the changes between one laboratory's films no better than assuming none. In–Zn and In–Ga–Zn oxides read 0.45 to 0.75, and no oxide of Hf or Zr could be checked. Other temperatures are nearly unchecked, and the cold values can be much lower still, as Si₃N₄'s was at 100 K.", "at_300_k_w_per_m_k": 0.83, "along_x_y_and_z_at_300_k_w_per_m_k": [0.801, 0.827, 0.864], "by_temperature_w_per_m_k": {"100 K": 0.423, "150 K": 0.58, "200 K": 0.693, "250 K": 0.773, "300 K": 0.83, "400 K": 0.902, "500 K": 0.942, "600 K": 0.966}}, "dielectric_response": {"method": "Perturbation theory in r²SCAN+rVV10 by our DFT code, on a shifted 2×2×2 mesh, with the ions' part from the harmonic modes at Γ. One soft mode can dominate that part in a cell.", "known_error": "These weren't themselves checked against measurements. In 356 oxide cells both constants were a median 2% above those of a method in VASP, whose static constant erred by about 25% against measured oxides. That one was 1.6 to 1.8 times too high for five of nine films with much La or Zr, and only 0.4 to 0.6 of the four highest measured constants, those of Nb₂O₅, SrTa₂O₆, LaLuO₃ and a bismuth borate.", "electronic_dielectric_constant": 3.75, "static_dielectric_constant": 12.7, "mean_born_charges_e": {"Al": 2.78, "In": 3.2, "O": -2.01, "Zn": 2.13}}, "run_times": ["r²SCAN+rVV10 relaxation, perturbation theory with a field and Allen–Feldman sums in our DFT code (100 atoms): 507 s on 16 vCPUs (AMD EPYC)."]}